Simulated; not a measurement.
{"formula": "AgSnO(AsO4)", "space_group": "C2/c", "property": "point defect", "of": {"defect": "Sn vacancy"}, "method": {"name": "r²SCAN supercell at one k-point, searched from several starting structures in PBEsol, corrected for its size, and set against HSE06's band edges", "program": "VASP 6.6.1, with our DFT code for the band edges and the permittivity, and pydefect 0.10.1 for the correction"}, "notes": ["Charges from +2 to −4 were calculated, in a supercell of 80 atoms whose images lie 10.4 Å apart. There, at one mean-value k-point, away from Γ, VASP relaxed 54 defect structures with PBEsol, and then, with r²SCAN, the best at each charge that the defect held. A relaxation stops, often at its first step in the second functional, once it is predicted to gain under 4 meV more in the first or 8 meV in the second, and that gain is counted. One that runs out of steps may have up to 50 meV left. The size correction (after Kumagai and Oba) uses a static permittivity of 9.2 to 11.6 by axis.", "The remaining notes are on the crystal's structure and ground state.", "r²SCAN puts Cu's and Ag's filled d levels too high, so such a compound's gap is typically 0.8 to 1.5 eV too narrow, and can close."], "caution": "Some of these results are doubtful; see the notes after them.", "values": {"host_band_gap_eV": 2.3, "stable_charges": null, "transition_levels": [{"charges": "0/-1", "above_valence_band_eV": null, "below_conduction_band_eV": null}, {"charges": "-1/-2", "above_valence_band_eV": 0.41, "below_conduction_band_eV": 1.88}], "formation_energy_with_fermi_level_at_valence_band_top_eV": {"+1": 5.13, "0": null, "-1": 5.73, "-2": 6.14}, "formation_energy_with_fermi_level_in_mid_gap_eV": 3.85, "growth_for_these_energies": {"chemical_potentials_from_elements_at_0_K_eV": {"Sn": -3.51}, "in_equilibrium_with": ["elemental Ag", "solid SnO₂ from the Materials Project", "solid SnAs₂O₇ (structure by analogy)", "solid Ag₃AsO₄ (structure by analogy)"]}, "unpaired_electrons": {"-1": 1, "-2": 0}}, "structure": {"cell": {"a": 6.998, "b": 9.05, "c": 7.32, "beta": 114.95}, "sites": [["Ag", "4e", 0, 0.3321, 0.25], ["Sn", "4a", 0, 0, 0], ["As", "4e", 0, 0.6819, 0.25], ["O", "4e", 0, 0.0788, 0.25], ["O", "8f", 0.1032, 0.2114, 0.6235], ["O", "8f", 0.1838, 0.4315, 0.9159]], "relaxed_in": "r²SCAN", "starting_structure": "a calculated one from the Alexandria database"}, "ground_state": {"method": "r²SCAN", "program": "our DFT code", "energy_above_hull_meV_per_atom": 2, "magnetic_order": "none"}, "notes_on_the_results": {"notes": ["Aligned by the mean electrostatic potential, HSE06's valence-band top lies 0.92 eV below r²SCAN's, and its conduction-band bottom 0.35 eV above r²SCAN's, whose gap is 1.02 eV with the supercell's settings. These values leave out spin–orbit coupling, which narrows the ground state's gap by 0.05 eV. Unless it is said below, a deep level stays put while those edges move, so its depth changes by that edge's shift.", "The level (0/−1) isn't given: a further hole may well be held like the one before it, but this method can't show how deeply. Whatever that state's energy, the charges +1 and −1 cross 0.30 eV above the valence-band top and 1.99 eV below the conduction-band bottom, so the acceptor level is at least that deep. At a charge of −1 the hole has a wide orbital made of the band's own states, so that hole's energy is counted from the valence-band top, and moves with it from r²SCAN to HSE06.", "At a charge of −2, one Ag atom nearby moves 3.4 Å, into the empty site, and then has 5 O at 1.99 to 2.37 Å. At a charge of −1, with one unpaired electron, one Ag atom nearby moves 3.4 Å, into the empty site, and then has 6 O at 2.00 to 2.43 Å. At a charge of +1, with one unpaired electron and 50% of the atoms' spin on three Ag and one O, one O atom nearby moves 2.7 Å, into the empty site, and then has 1 O at 1.27 Å.", "At a charge of 0 it or the atoms near it can rearrange, but the best such structure that was found misses being stable by 0.37 eV where it comes nearest: its 6 nearest O (at first 1.96 to 2.12 Å away) move by up to 0.2 Å outwards.", "By these energies the crystal can't form from O₂ at 1000 K and 1 bar (−1.10 eV for O), so, of the growths that its competing phases allow, the one that needs the least of that gas is taken, whether or not it is the best. These energies put the crystal 2 meV per atom above its competing phases of other formulas, which is within the functional's error, so it is taken as level with them, which narrows the chemical potentials' range or fixes them.", "The following capture's numbers are only for information, and aren't settled, since a carrier has a wide orbital, which so small a cell confines. At a charge of −1 the defect can capture an electron from the conduction-band bottom, which frees 1.88 eV. The atoms then move, by 3.0 amu^½ Å in mass-weighted distance, and give 0.56 eV to phonons, so the emission peaks at 1.32 eV. Of that relaxation, 0.27 eV is the correction for the cell's size, mostly for the ions' polarisation beyond it. The motion and its forces are only those within the cell. By the forces that set off that motion, the phonons' mean energy is 50 meV, and so the Huang–Rhys factor is 11. That makes the band 0.40 eV wide at half its height in the cold, and 0.46 eV at 300 K. The two states' parabolas cross 0.77 eV up, which is the classical barrier to capture without light. Any error in HSE06's gap passes into these energies.", "At a charge of −2 or above, the vacancy's holes can bond the anions around it in many ways. So further starting structures brought those anions together, or moved one towards the empty site. The most promising new structures, if any, were also relaxed in r²SCAN, and count where it finds them clearly lower. A still lower one isn't ruled out. Not every starting structure settled in the search for a distortion that traps a hole at a charge of −2, so a lower state at a charge of −1 may have been missed.", "These further numbers aren't settled. By r²SCAN's own states, at +2, +1, 0, −1, −2, −3 and −4, (0/−1) lies 0.07 eV inside the valence band. A carrier in a wide orbital is counted from its band edge there, and moves with it from r²SCAN to HSE06. The energy of so spread a hole depends on the cell. At its one k-point, the perfect crystal's highest filled level lies 0.04 eV below the valence-band top. At a charge of −1 the search for a trapped hole found one that is bound by 1.31 eV, but its level reached the gap's other edge, where this method can't follow it. The distortion that traps the hole costs 0.31 eV, so that its light would peak at 0.68 eV.", "With the Fermi level at the valence-band top, Ag on Sn's site and a distant vacancy of Ag together cost 1.6 eV less, so there this vacancy may turn into such a pair. Whether a charge more positive than 0 is stable isn't known, since that turns on an energy that this method can't give.", "These numbers aren't settled, and are only for information. The charges that came out stable are +1, −1 and −2. With the Fermi level at the valence-band top, the formation energy came out at 6.77 eV at a charge of +2 and 5.49 eV or less at 0. A bound isn't a run's energy, but that of the next charge with a weakly bound carrier added. Counted from the valence-band top, the runs put the level (+1/−1) at 0.30 eV.", "With the Fermi level at the valence-band top, the formation energy is 10.20 eV at a charge of −3 and 13.06 eV at −4. By these runs those charges are never stable, and in a larger cell the defect may not keep them.", "At a charge of −2 and −1 it has in effect become Ag on Sn's site beside a vacancy of Ag. No barrier to that change was calculated, so a plain vacancy may persist, with other levels. Only the nearest neighbours are listed, so longer bonds may be left out."], "on_the_method": {"known_error": "This sort of defect wasn't checked systematically, but donors' levels deeper than 0.1 eV were 0.4 eV from measured ones on average, and anion vacancies' 0.6 eV; formation energies were 0.5 eV off for Schottky and Frenkel pairs, nearly all in halides, and a like calculation of neutral oxygen vacancies was 0.8 eV off."}}, "run_times": {"this_property": ["Our DFT code, r²SCAN single point (16 atoms, 45 k-points): 6 s on 4 vCPUs (AMD EPYC).", "Our DFT code, HSE06 single point with band energies (16 atoms, 84 k-points, bands at 2 k-points): 1.9 min on 16 vCPUs (AMD EPYC).", "Our DFT code, r²SCAN single point with band energies (16 atoms, 100 k-points, bands at 4 k-points): 13 s on 4 vCPUs (AMD EPYC).", "Our DFT code, r²SCAN DFPT Γ-point phonons, permittivity and Born charges with their ground state (16 atoms, 120 k-points, further k-points of its own for the field's response): 1.8 min on 16 vCPUs (AMD EPYC).", "pydefect, finite-size charge corrections, 58 runs: 2 to 4 s each on 4 vCPUs, summing to 2.4 min.", "Its runs, timed or not, include those on the perfect crystal, and any on an element, but not those behind its hull of competing phases."]}}